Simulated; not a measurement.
{"formula": "SrCaNF", "space_group": "R3m", "property": "point defect", "of": {"defect": "Nd on Ca's site"}, "method": {"name": "HSE06 supercell at one k-point, with the atoms held where r²SCAN left them after a search in PBEsol, and corrected for its size, with the 4f electrons of Nd held in the core, as many as Nd³⁺ has", "program": "VASP 6.6.1, with our DFT code for the band gap and the permittivities, and pydefect 0.10.1 for the correction", "known_error": "This sort of defect wasn't checked systematically, but donors' levels deeper than 0.1 eV were 0.3 eV from measured ones on average, and anion vacancies' 0.5 eV; any level at which the 4f shell of Nd gains or loses an electron is missing, and so is any charge that needs one."}, "notes": ["Charges from +1 to −3 were calculated, in a supercell of 48 atoms whose images lie 9.6 Å apart. There, at one mean-value k-point, away from Γ, VASP relaxed 20 defect structures with PBEsol, and then, with r²SCAN, the best at each charge that the defect held. A relaxation stops, often at its first step in the second functional, once it is predicted to gain under 4 meV more in the first or 8 meV in the second, and that gain is counted. One that runs out of steps may have up to 50 meV left. The size correction (after Kumagai and Oba) uses a static permittivity of 12 to 22 by axis.", "The 4f electrons of Nd are held in the core, so any band edge, level or trapping that they would bring is left out.", "Only the nearest neighbours are listed, so longer bonds may be left out.", "The remaining notes are on the crystal's structure and ground state.", "The gap in r²SCAN is typically 20 to 30% too narrow, by our tests."], "caution": "Some of these results are doubtful; see the notes after them.", "values": {"host_band_gap_eV": 2.85, "stable_charges": [1, 0], "transition_levels": [{"charges": "+1/0", "above_valence_band_eV": 2.68, "below_conduction_band_eV": 0.17}]}, "structure": {"cell": {"a": 3.644, "c": 17.791}, "sites": [["Sr", "3a", 0, 0, 0], ["Ca", "3a", 0, 0, 0.4805], ["N", "3a", 0, 0, 0.7462], ["F", "3a", 0, 0, 0.2378]], "relaxed_in": "r²SCAN", "starting_structure": "a calculated one from the Open Quantum Materials Database"}, "ground_state": {"method": "r²SCAN", "program": "our DFT code", "energy_above_hull_meV_per_atom": 21, "magnetic_order": "none"}, "notes_on_the_results": {"notes": ["VASP then ran HSE06 on three of the defect's structures and on the perfect cell, with the atoms held. Those are the states that were stable in r²SCAN or might become so, and the hybrid hasn't tested any other charge. The valence-band top is the perfect cell's highest level, moved by r²SCAN's step from its k-point to the true top, and the gap of 2.9 eV is HSE06's by our DFT code.", "As the Fermi level rises through the gap, the defect's charge goes from +1 to 0. (+1/0) lies 2.68 eV above the valence-band top and 0.17 eV below the conduction-band bottom. No negative state was found to be stable in the gap (though the crossing (0/−1) lies only 0.28 eV inside the conduction band).", "Counting from the valence-band top, the study from r²SCAN's energies, in the same gap, has (+1/0) at 2.64 eV.", "At a charge of +1, it has 3 N at 2.34 Å and 3 F at 2.71 Å, where Ca had 3 N at 2.42 Å and 3 F at 2.65 Å. At a charge of 0, with one unpaired electron and 46% of the atoms' spin on one Nd, it has 3 N at 2.37 Å and 2 F at 2.87 Å, where Ca had 3 N at 2.42 Å and 3 F at 2.65 Å (of which 1 F is now 2.89 Å away).", "At a charge of +1, HSE06 leaves a force of 0.8 eV/Å, net of any in the perfect cell, on an atom, so that state might gain up to some tenths of an eV by relaxing.", "HSE06 often makes so wide a gap too narrow, by a few tenths of an eV or, in the widest, by over 2 eV, so levels may lie further from one edge or both than is given, and one just inside the true gap may be missed."]}, "run_times": {"this_property": ["Our DFT code, r²SCAN single point (4 atoms, 196 k-points): 6 s on 4 vCPUs (Intel Xeon).", "Our DFT code, HSE06 single point with band energies (4 atoms, 196 k-points, bands at 2 k-points): 16 s on 16 vCPUs (AMD EPYC).", "Our DFT code, r²SCAN single point with band energies (4 atoms, 256 k-points, bands at 4 k-points): 6 s on 4 vCPUs (Intel Xeon).", "Our DFT code, r²SCAN DFPT Γ-point phonons, permittivity and Born charges with their ground state (4 atoms, 242 k-points, further k-points of its own for the field's response): 27 s on 4 vCPUs (Intel Xeon).", "pydefect, finite-size charge corrections, 25 runs: 1 to 3 s each on 4 vCPUs, summing to 39 s.", "Its runs, timed or not, include those on the perfect crystal, and the semilocal search for the defect's structures."]}}